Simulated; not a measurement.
{"formula": "InSe", "space_group": "R3m", "property": "relaxed structure and ground state", "method": {"name": "r²SCAN", "program": "ABINIT 10.8.3", "in_general": "The crystal is relaxed with density functional theory in ABINIT, a plane-wave PAW code, using r²SCAN, a meta-GGA functional, with spin. DFT starts from a learned potential's guess (PET-MAD or PET-OMat) where that lies near the starting structure, and from the starting structure too where the guess goes far. A few collinear magnetic orders are tried wherever a moment survives, and the relaxation keeps the starting symmetry unless such an order lowers it. All this is at 0 K, for perfectly ordered crystals, without zero-point energy, spin–orbit coupling, a Hubbard U or long-range dispersion forces. ABINIT's PAW files are the JTH set, which was made with PBE."}, "structure": {"cell": {"a": 4.04, "c": 26.099}, "sites": [["In", "3a", 0, 0, 0], ["In", "3a", 0, 0, 0.1071], ["Se", "3a", 0, 0, 0.285], ["Se", "3a", 0, 0, 0.4888]], "relaxed_in": "r²SCAN", "starting_structure": "a calculated one from the Materials Project", "before_relaxation": {"space_group": "R3m", "cell": {"a": 4.047, "c": 25.826}, "sites": [["In", "3a", 0, 0, 0], ["In", "3a", 0, 0, 0.1085], ["Se", "3a", 0, 0, 0.2845], ["Se", "3a", 0, 0, 0.4906]]}}, "values": {"volume_Å3_per_atom": 30.74, "density_g_per_cm3": 5.23, "formation_energy_eV_per_atom": -0.681, "band_gap_eV": 0.93, "least_direct_gap_eV": 0.93, "magnetic_order": "none"}, "notes_on_the_results": {"notes": ["Relaxed InSe: space group R3m, 4 atoms in the primitive cell, 30.74 Å³ per atom, 5.23 g/cm³", "Neighbours: In1 has 3 Se at 2.65 Å and 1 In at 2.80 Å [InSe₃, with angles of 99°]. In2 has 3 Se at 2.65 Å and 1 In at 2.80 Å [InSe₃, with angles of 99°]. Se1 has 3 In at 2.65 Å. Se2 has 3 In at 2.65 Å.", "The strongest bonds, judged by their lengths, form layers, and the shortest contact between those is Se–Se at 4.11 Å.", "Formation energy: −0.681 eV per atom, from fcc In (space group Fm-3m) and trigonal Se (space group P3_121).", "Magnetism: no moments survive from a start with parallel spins.", "Band gap (r²SCAN): 0.93 eV, direct, at the zone-boundary point k = (0, 0, 1.5). Here k is in the reciprocal axes of the conventional cell."]}, "run_times": {"this_calculation": ["ABINIT, r²SCAN single point (4 atoms, 49 k-points, spin-polarised, light settings): 84 s on 16 vCPUs (AMD EPYC).", "The learned potential PET-OMat, finite-difference Hessian to precondition DFT's relaxation, 2 runs (4 atoms): 8 to 10 s each on 4 vCPUs (Intel Xeon).", "ABINIT, r²SCAN relaxation, 2 runs (4 atoms): 2.9 min (49 k-points, 4 steps) and 4.7 min (200 k-points, 3 steps) on 16 vCPUs (AMD EPYC).", "ABINIT, r²SCAN single point with band energies (4 atoms, 200 k-points, bands at 107 k-points): 98 s on 16 vCPUs (AMD EPYC).", "Together these used 2.8 vCPU-hours."]}}